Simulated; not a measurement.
{"series": "Loss of Cl from MEtCl2 as a radical, in the gas", "what_changes": "the central atom, M", "about": "These values are gathered from the members' own records, and the series may have further members that aren't given here. A pair of members is compared in the methods that have both. The methods disagree on it if two put it in opposite orders, each by more than any stated margin, and it's otherwise too close to tell if one is within that margin. Signs are counted likewise. A percentage is null where the mean size is within the margin. Agreement between methods doesn't show that they're right.", "quantities": [{"quantity": "the reaction's enthalpy at 298 K, in kJ/mol", "methods_and_checks": ["Single points, in Gaussian bases, on PBE0-D3(BJ) structures, with shared vibrational and spin–orbit terms. CCSD(T) is in a triple-zeta basis, with MP2's correction to quadruple zeta. A member may never have been made. The check that follows covers only the members that are marked as within it. On 36 measured main-group bond enthalpies (nearly all to H, halogens or alkyls, and none of them to Ga or In), ωB97M-V is off by a mean of 10 kJ/mol (3.1%), and passes the marks that were set beforehand."], "members": [{"member": "BEtCl2", "ωB97M-V": 517.5, "PBE0-D3(BJ)": 501.9, "r²SCAN-D4": 495.7, "ωB97M(2)": 511.6, "CCSD(T)": 502.9}, {"member": "AlEtCl2", "ωB97M-V": 503.1, "PBE0-D3(BJ)": 482.8, "r²SCAN-D4": 488.0, "ωB97M(2)": 496.2, "CCSD(T)": 493.0}, {"member": "GaEtCl2", "ωB97M-V": 423.9, "PBE0-D3(BJ)": 418.7, "r²SCAN-D4": 419.5, "ωB97M(2)": 427.0, "CCSD(T)": 424.7}, {"member": "InEtCl2", "ωB97M-V": 384.6, "PBE0-D3(BJ)": 373.8, "r²SCAN-D4": 372.6, "ωB97M(2)": 382.3, "CCSD(T)": 373.9}], "agreement": {"margin": 4.0, "all methods": {"on_each_member's_sign": {"agree": 4, "disagree": 0}, "on_each_pair's_order": {"agree": 6, "disagree": 0}}, "PBE0-D3(BJ) against ωB97M-V": {"on_each_member's_sign": {"agree": 4, "disagree": 0}, "on_each_pair's_order": {"agree": 6, "disagree": 0}, "mean_difference": -13.0, "mean_absolute_difference_as_percent_of_the_mean_size": 2.8, "mean_absolute_difference_in_changes_between_members_as_percent_of_their_mean_size": 10.5}, "r²SCAN-D4 against ωB97M-V": {"on_each_member's_sign": {"agree": 4, "disagree": 0}, "on_each_pair's_order": {"agree": 6, "disagree": 0}, "mean_difference": -13.3, "mean_absolute_difference_as_percent_of_the_mean_size": 2.9, "mean_absolute_difference_in_changes_between_members_as_percent_of_their_mean_size": 11.6}, "ωB97M(2) against ωB97M-V": {"on_each_member's_sign": {"agree": 4, "disagree": 0}, "on_each_pair's_order": {"agree": 6, "disagree": 0}, "mean_difference": -3.0, "mean_absolute_difference_as_percent_of_the_mean_size": 1.0, "mean_absolute_difference_in_changes_between_members_as_percent_of_their_mean_size": 7.0}, "CCSD(T) against ωB97M-V": {"on_each_member's_sign": {"agree": 4, "disagree": 0}, "on_each_pair's_order": {"agree": 6, "disagree": 0}, "mean_difference": -8.65, "mean_absolute_difference_as_percent_of_the_mean_size": 2.0, "mean_absolute_difference_in_changes_between_members_as_percent_of_their_mean_size": 9.8}}}, {"quantity": "the length of the bond that breaks, in Å", "methods_and_checks": ["Relaxed in PBE0-D3(BJ), in the DFT code. On 33 measured gas-phase bond lengths, PBE0-D3(BJ) is off by a mean of 0.009 Å (0.5%), and passes the marks that were set beforehand."], "members": [{"member": "BEtCl2", "PBE0-D3(BJ)": 1.754}, {"member": "AlEtCl2", "PBE0-D3(BJ)": 2.092}, {"member": "GaEtCl2", "PBE0-D3(BJ)": 2.134}, {"member": "InEtCl2", "PBE0-D3(BJ)": 2.332}]}]}